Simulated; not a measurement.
{"formula": "CuPSe3", "space_group": "P4_2/mnm", "property": "refractive index and optical absorption", "method": {"name": "r²SCAN by independent particles, moved to HSE06's gap, without excitons, local fields, phonons or spin–orbit coupling", "program": "dft", "known_error": "In our tests on 54 crystals with direct gaps over 1.2 eV, it missed the refractive index measured below the gap by 3% on average, while Abbe numbers were about a quarter too high, and absorption near the edge was often only half the measured."}, "notes": ["Local fields, which are strong in a molecule or a molecular ion, would lower the index most along its bonds, and can halve the birefringence.", "The onsets share the error of HSE06's gap. In our tests on 80 compounds of Cu or Ag, HSE06 missed the measured gap by 0.35 eV on average, and was usually too narrow.", "Coordinates of k are in the reciprocal axes of the conventional cell.", "The remaining notes are on the crystal's structure and ground state.", "r²SCAN puts Cu's and Ag's filled d levels too high, so such a compound's gap is typically 0.6 to 1.1 eV too narrow, and can close."], "values": {"refractive_index_at_long_wavelengths": 2.86, "electronic_permittivity": 8.21, "refractive_index_at_589_nm": 3.22, "refractive_index_at_589_nm_by_polarisation": {"across c": 3.09, "along c": 3.45}, "birefringence_at_long_wavelengths": 0.311, "birefringence_at_589_nm": 0.362, "abbe_number": null, "onset_of_direct_absorption_at_1_per_μm_eV": 1.57, "onset_above_band_gap_eV": 0.11, "onset_of_direct_absorption_at_10_per_μm_eV": 1.84, "direct_absorption_at_589_nm_per_μm": 15, "efficiency_of_an_ideal_solar_cell_0.5_μm_thick_by_direct_absorption_percent": 28.2}, "structure": {"cell": {"a": 5.568, "c": 15.898}, "sites": [["Cu", "4d", 0, 0.5, 0.25], ["P", "4e", 0, 0, 0.096], ["Se", "4f", 0.2159, 0.2159, 0], ["Se", "8j", 0.2564, 0.2564, 0.3359]], "relaxed_in": "r²SCAN", "starting_structure": "a guess, made by putting other elements into another crystal's structure, and relaxing or resizing it with learned potentials"}, "ground_state": {"method": "r²SCAN", "program": "dft", "energy_above_hull_meV_per_atom": 8, "magnetic_order": "none"}, "notes_on_the_results": {"notes": ["Every transition is moved up by 0.63 eV, which makes the least direct gap 1.54 eV, as in HSE06. The band gap in HSE06 is 1.46 eV, and without phonons nothing is absorbed between the two.", "The transition across r²SCAN's least direct gap, at a point near k = (0.49, 0.48, 0.5), is weak: its Kane energy 2|p|²/m is 0.08 eV, as a mean over polarisations (0.11 across c and 0.00 along c). Several states lie at each end, and the Kane energy is summed over those at one end. The first transition at that point whose mean Kane energy is 1 eV or more lies 1.22 eV higher.", "The polarisations' onsets lie close together: their spread, from where one reaches 1 per μm to where all do, is 0.07 eV.", "Up to 9 eV, the mean ε₂, smoothed by 0.1 eV, has 5 peaks, of which the lowest in energy and the most prominent are 9.3 at 2.7 eV, 6.8 at 4.7 eV, 6.3 at 6.0 eV and 8.3 at 7.3 eV.", "Light of 589 nm lies above the direct gap, so the index there is the real part of a complex one, which we haven't tested and which can change fast with the wavelength. The mean index doesn't rise from 656 nm to 486, where it is 3.41 and 3.40, so it has no Abbe number.", "Sunlight (AM1.5G) offers 30.4 mA/cm² above the band gap of 1.46 eV, of which a film 500 nm thick on a mirror, with no reflection at its front, absorbs 26.4 by direct transitions. With only the radiative loss of a perfect absorber with that gap, a film's efficiency would be 28.2%."]}, "run_times": {"this_property": ["HSE06 single point with band energies (20 atoms, 36 k-points, bands at 8 k-points): 43 s on 16 vCPUs (AMD EPYC).", "r²SCAN single point with independent-particle optics (20 atoms, 100 k-points, 50-point k-mesh for the optics, 234 bands, k·p interpolation between the k-points): 2.0 min on 4 vCPUs (AMD EPYC).", "r²SCAN single point with independent-particle optics (20 atoms, 100 k-points, 1 k-point for the optics, 30 empty bands): 50 s on 4 vCPUs (AMD EPYC).", "Together these used 23 vCPU-minutes."]}}